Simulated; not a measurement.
{"formula": "MgVO(AsO4)", "space_group": "P2_12_12_1", "property": "orbital make-up of the electronic states", "method": {"name": "r²SCAN, with Löwdin's projections of the states", "program": "our DFT code", "known_error": "In our tests on 61 crystals, our DFT code and VASP agreed within 0.05 eV on a centre and 1 point on a share nine times in ten, but another choice of orbitals often changes a share by 10 to 60% of itself, and typically moves a centre by 0.1 eV, or by 0.3 for an early metal's d and 0.7 for a metal's p."}, "notes": ["Our DFT code projects the states on free atoms' orbitals, made orthogonal by Löwdin's method, and our own script averages over energy, so counts and shares are approximate.", "A shell's centre is the mean energy of the middle 80% of its filled states, over all its element's atoms, and its marks are the means around their 10% and 90% points. Its count includes its share of the bonds, so a formally empty shell has one too.", "What a shell has below the lowest energy that is counted, as in the 2s bands of N, O and F, is left out, so its count can be short.", "Energies are from the valence-band top, and states are counted down to −12 eV, or −17 for As 4s. A shell may have gaps between its marks, so its centre is a mean and needn't be a level. Weight in a distant band can pull a mark far out, and the centre too.", "The shares of the highest filled and the lowest empty state are means over any states that are degenerate with them. Those within 0.3 eV can differ, since a flatter band nearby can outweigh that state.", "The rest of the states lies in shells that aren't named, such as most elements' outer s, or in no orbital, as between the atoms. Most metals' empty p shells aren't projected on, so their neighbours' counts and shares take in part of that weight.", "The remaining notes are on the crystal's structure and ground state.", "r²SCAN can choose the wrong magnetic order, or give one to a crystal that really has none."], "caution": "The crystal's structure or ground state is in some doubt; see the notes after the results.", "structure": {"cell": {"a": 6.031, "b": 8.139, "c": 8.254}, "sites": [["Mg", "4a", 0.1242, 0.162, 0.3217], ["V", "4a", 0.2417, 0.7566, 0.4915], ["As", "4a", -0.0014, 0.076, 0.6909], ["O", "4a", -0.0009, 0.1507, 0.1058], ["O", "4a", 0.011, 0.3824, 0.8862], ["O", "4a", 0.0256, 0.2109, 0.5403], ["O", "4a", 0.2381, 0.6257, 0.7112], ["O", "4a", 0.2207, 0.0649, 0.8196]], "relaxed_in": "r²SCAN", "starting_structure": "a calculated one from the Materials Project"}, "values": {"filled_shells": {"V 3d": {"electrons_per_atom": 3.2, "centre_eV": -2.5, "lower_mark_eV": -6.6, "upper_mark_eV": -0.1}, "As 4s": {"electrons_per_atom": 0.5, "centre_eV": -11.41, "lower_mark_eV": -11.5, "upper_mark_eV": -9.7}, "As 4p": {"electrons_per_atom": 1.2, "centre_eV": -7.79, "lower_mark_eV": -8.5, "upper_mark_eV": -5.6}, "O 2p": {"electrons_per_atom": 5.1, "centre_eV": -5.23, "lower_mark_eV": -8.4, "upper_mark_eV": -3.3}}, "shares_within_0.3_eV_of_the_valence_band_top_percent": {"V 3d": 80, "O 2p": 17, "the rest": 2}, "shares_within_0.3_eV_of_the_conduction_band_bottom_percent": {"V 3d": 86, "O 2p": 11, "As 4s": 1, "the rest": 2}, "shares_of_the_highest_filled_state_percent": {"V 3d": 83, "O 2p": 15, "the rest": 1}, "shares_of_the_lowest_empty_state_percent": {"V 3d": 86, "O 2p": 11, "As 4s": 1, "the rest": 2}}, "ground_state": {"method": "r²SCAN", "program": "our DFT code", "energy_above_hull_meV_per_atom": 167, "magnetic_order": "antiferromagnetic"}, "notes_on_the_results": {"notes": ["The remaining notes are on the crystal's structure and ground state.", "In its magnetic order, a distortion shifts atoms by up to 0.03 Å, which is averaged out in the structure that is given.", "Without a U, the gap in r²SCAN of a compound with moments on an open d shell can be several times too narrow."]}, "run_times": {"this_property": ["Our DFT code, r²SCAN single point with density of states (64 atoms, 36 k-points, 252-point k-mesh for the density of states, spin-polarised): 13 min on 16 vCPUs (AMD EPYC)."]}}